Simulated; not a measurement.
{"property": "adsorption energy", "adsorbate": "SiH3(NMe2)", "adsorbate_name": "(dimethylamino)silane", "adsorbate_formula": "C2H9NSi", "surface": "bare tetragonal SrTiO₃(001), TiO₂-ended", "series": ["Adsorption of SiH3(NMe2) on bare TiO₂ and SrTiO₃, changing the form and face"], "definition": "The energy of the slab with one adsorbate, less those of the relaxed clean slab and the free adsorbate, so that a negative one means binding. It has no zero-point, thermal or spin–orbit term.", "method": "Plane-wave PAW DFT, with a dipole correction and Gaussian smearing of 0.01 eV, extrapolated to none. r²SCAN+rVV10 relaxed the slabs at a cutoff of 570 eV with a shifted 2×2 mesh. rev-vdW-DF2, RPBE-D3, HSE06-D3 and ωB97M-V are self-consistent single points on those structures, at 510 eV (570 for ωB97M-V). D3 is the dftd3 library's, with zero damping for RPBE and Becke–Johnson damping for HSE06. The free adsorbate is in a box, at Γ, relaxed from a conformer that the learned potential OrbMol chose. The DFT code's cutoffs are the middle of a smooth edge, and its single points have its search for lower electronic states. The slab's runs have no spin, and that with the adsorbate was tested for a magnetic state.", "slab": "The slab was cut from the bulk crystal, with 5 planes, of which the lowest 2 are held. Its back is bare and relaxed. Its cell has 24 Ti, 64 O and 16 Sr, and one adsorbate on one side, which is 0.83 per nm².", "search": "The learned potential PET-MAD with D3 and another learned potential proposed poses from 240 starts and 48 further moves. DFT took a few steps in 10 trials, and went on to relax 2. The search was for the whole molecule, and didn't look for its reactions, whose products may lie much lower. Starts were put in contact, so a barrier may lie between the gas and a structure here.", "known_errors": "Against 25 measured energies of small molecules on bare MgO, TiO₂ and ZnO, r²SCAN+rVV10 passed our check. It missed them by 0.12 eV on average (20% of their mean), always binding too strongly, and changes between like cases by 0.08 eV (23%). The other methods' errors in the energies were 9% in rev-vdW-DF2, 17% in RPBE-D3, 24% in HSE06-D3 and 19% in ωB97M-V. None of those adsorbates had Si, so this case counts as unchecked. In 76 adsorptions of molecules on silicon and, less often, its oxide and nitride, mostly weak ones, the mean differences from our values corrected to CCSD(T) were 8% (0.05 eV) for r²SCAN+rVV10, 10% for rev-vdW-DF2, 12% for ωB97M-V, 15% for RPBE-D3 and 17% for HSE06-D3. In 70 random cases, two searches that were at least as thorough as this one differed by over 0.05 eV in five (by up to 1.2 eV, or about 50%), and in a sixth only one of them found a minimum with the molecule whole. So a lower structure is missed in a few per cent or more. In 25 cases, 1.3 to 2 times the area moved the energy by 0.02 eV on average (1%), and 0.19 at most. In 27 cases on nine crystalline faces, a slab half as thick again moved it by 0.01 eV on average (1%) and 0.08 at most, but on rutile TiO₂(110) the thickness moved it by up to 0.3 eV (12%).", "notes": ["This slab is the plain cut of the crystal's low-temperature form, and leaves out any reconstruction of the real face."], "adsorption_energy_eV": {"r²SCAN+rVV10": -2.29, "rev-vdW-DF2": -1.94, "RPBE-D3": -1.93, "HSE06-D3": -2.61, "ωB97M-V": -2.45}, "agreement": "The 5 functionals agree on the sign. They span 0.68 eV, or 30% of r²SCAN+rVV10's value.", "log10_of_the_desorption_rate_per_s": {"about": "Only an estimate, which takes the binding energy for the barrier. Its prefactor of 1e16 per second is assumed, and could be off by two or three powers of ten. Each 0.1 eV of error in the energy is about another, and r²SCAN+rVV10 mostly binds too strongly, so the true rate is probably higher, and may lie outside the range. A reaction may come first.", "150 °C": {"r²SCAN+rVV10": -11, "range_over_the_functionals": [-15, -7]}, "300 °C": {"r²SCAN+rVV10": -4, "range_over_the_functionals": [-7, -1]}}, "in_r²SCAN+rVV10": {"geometry": {"about": "A bond here is a distance within 0.4 Å of the sum of two covalent radii, or 0.3 Å with H.", "binding": "Its N is bonded to 1 Ti of the surface; its Si is bonded to 1 O of the surface; 1 of its H is bonded to 1 Ti of the surface.", "bonds_to_the_surface": {"adsorbate N (which had bonds to 2 C and 1 Si) to surface Ti (which had bonds to 5 O)": {"ang": [2.13], "bond_index_ICOBI": [0.45]}, "adsorbate Si (which had bonds to 3 H and 1 N) to surface O (which had bonds to 2 Sr and 2 Ti)": {"ang": [1.68], "bond_index_ICOBI": [0.73]}, "adsorbate H (which had bonds to 1 Si) to surface Ti (which had bonds to 5 O)": {"ang": [1.83], "bond_index_ICOBI": [0.34]}}, "height_of_its_lowest_Si_over_the_outermost_O_and_Ti_ang": 2.01, "its_most_changed_bonds_free_and_adsorbed_ang": {"Si–H": [[1.483, 1.701], [1.496, 1.487], [1.483, 1.488]], "Si–N": [[1.717, 1.918]], "C–N": [[1.45, 1.473], [1.45, 1.471]]}, "angles_free_and_adsorbed_deg": {"at its bonded N": [[112.9, 120.3, 120.3], [108.3, 114.7, 114.9]]}, "largest_move_in_the_slab_but_for_H_ang": {"O": 0.32}, "shortest_distance_to_its_periodic_images_ang": 6.6}, "parts_of_the_energy_eV": {"straining_the_slab": 1.06, "straining_the_adsorbate": 3.06, "joining_the_two_in_those_shapes": -6.41}, "rVV10's_term_within_the_whole_eV": -0.43, "bader_charges_e": {"net_on_the_adsorbate's_atoms": 0.29, "at_its_closest_bonds_before_and_after": {"adsorbate N (which had bonds to 2 C and 1 Si)": [-1.54, -1.4], "adsorbate Si (which had bonds to 3 H and 1 N)": [2.9, 2.99], "surface O (which had bonds to 2 Sr and 2 Ti)": [-1.25, -1.54], "adsorbate H (which had bonds to 1 Si)": [-0.7, -0.63]}}, "dipole_of_the_free_adsorbate_debye": 1.03, "shift_of_the_vacuum_level_on_adsorption_eV": -0.04, "other_relaxed_structures": [{"binding": "Its Si is bonded to 1 O of the surface; 2 of its H are each bonded to 1 Ti of the surface.", "closest_bonds": ["adsorbate Si (which had bonds to 3 H and 1 N) to surface O (which had bonds to 2 Sr and 2 Ti), 1.68 Å", "adsorbate H (which had bonds to 1 Si) to surface Ti (which had bonds to 5 O), 1.89 Å"], "energy_from_the_same_zero_eV": -1.88}], "structure": {"about": "In Å, from the slab's nearest atom, with z along the outward normal.", "cell_ang": [[11.005, 0.0, 0.0], [0.0, 11.005, 0.0], [0.0, 0.0, 29.0]], "adsorbate": ["Si 0.10 -0.01 1.67", "H 1.30 -1.21 1.49", "H -0.64 -1.02 2.47", "H 1.16 0.78 2.36", "C -0.82 2.59 2.45", "N -1.26 1.33 1.84", "C -2.48 0.88 2.53", "H -0.73 2.47 3.53", "H -1.53 3.39 2.24", "H 0.15 2.88 2.05", "H -2.30 0.81 3.61", "H -3.30 1.59 2.36", "H -2.79 -0.10 2.16"], "nearest_atoms_of_the_slab": ["O 0.00 0.00 0.00", "Ti 1.41 -1.59 -0.30", "Ti -1.59 1.43 -0.27", "O 0.00 2.76 -0.42", "O -2.76 0.03 -0.38", "O 2.77 0.00 -0.39", "O 0.03 -2.78 -0.37", "O 2.78 -2.77 -0.37", "O -2.79 2.80 -0.36", "Ti 1.26 4.10 -0.44", "Ti -4.25 -1.41 -0.42", "O 0.00 5.49 -0.31", "O -2.76 5.51 -0.31", "O 2.75 2.74 -0.35", "O -2.73 -2.74 -0.32", "O -5.50 2.77 -0.32", "O -5.49 0.00 -0.31", "O 1.28 -1.29 -2.24", "Ti -4.26 4.11 -0.43"]}}, "orbital_levels_from_the_vacuum_eV": {"about": "A thin slab's edges differ from a thick crystal's, and may be those of either face. An empty level within 1.2 eV of the vacuum is left out.", "r²SCAN+rVV10": {"clean_slab_over_the_whole_zone": {"highest_filled": -5.5, "lowest_empty": -3.78}, "free_adsorbate": {"highest_filled": -5.36}, "clean_slab_on_the_mesh": {"highest_filled": -5.65, "lowest_empty": -3.76}, "with_the_adsorbate_on_the_mesh": {"highest_filled": -5.61, "lowest_empty": -3.75, "shares_of_those_on_the_adsorbate": [0.0, 0.0]}}, "HSE06": {"clean_slab_over_the_whole_zone": {"highest_filled": -6.16, "lowest_empty": -3.3}, "free_adsorbate": {"highest_filled": -6.06}, "clean_slab_on_the_mesh": {"highest_filled": -6.31, "lowest_empty": -3.28}, "with_the_adsorbate_on_the_mesh": {"highest_filled": -6.29, "lowest_empty": -3.26, "shares_of_those_on_the_adsorbate": [0.0, 0.0]}}}, "runs_below": "They are those on the slab with its adsorbate, and any that ran out of memory. The references' had like inputs, and are left out with their warnings. The first steps were stopped after six on purpose, which the DFT code can call a failure.", "run_times": ["relaxations with a learned potential, and not DFT (117 atoms): 34 s on one shared H100.", "search for poses with the learned potential PET-MAD-S 1.6.0 and D3 (117 atoms): 1,502 s on 16 vCPUs (AMD EPYC).", "r²SCAN+rVV10 first steps from several poses in the DFT code, 3 runs (117 atoms): 350 to 796 s each on 8 vCPUs (AMD EPYC).", "r²SCAN+rVV10 relaxation, 2 runs (117 atoms): 205 to 490 s each on 8 vCPUs (AMD EPYC, Intel Xeon).", "r²SCAN+rVV10 single point, 2 runs (117 atoms): 244 to 462 s each on 16 vCPUs (AMD EPYC, Intel Xeon).", "rev-vdW-DF2 and RPBE single points (117 atoms): 159 s on 8 vCPUs (Intel Xeon).", "run in the DFT code that needed more memory, 4 runs: 543 to 897 s each on 8 vCPUs (AMD EPYC).", "HSE06 single point (117 atoms): 1,220 s on 16 vCPUs (Intel Xeon).", "ωB97M-V single point (117 atoms): 2,927 s on 16 vCPUs (AMD EPYC)."]}